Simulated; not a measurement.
{"property": "migration barrier of a dopant or an impurity", "host": "Ga2O3", "host_structure": "β-phase", "guest": "C", "defect": "interstitial C", "charge": 0, "unpaired_electrons": 0, "choice_of_charge": "A rough first look in r²SCAN tried the charges +4, +2, 0 and −2. This one was taken as the lowest of those over part of the gap. It needn't be the stable one at a given Fermi level.", "definition": "The highest point of the lowest path that was found on which the guest can travel without end in at least one direction, counted from the defect's lowest form (a form is a relaxed local minimum), at a fixed charge and spin. As for diffusion in equilibrium, the path needn't pass through that form, though a guest that starts there has to get out of it first. The guest may take a host atom's site while that atom stays beside it (within 3.3 Å for the lowest form, unless the path has a lower one, and about 4.5 Å on the way, or 0.3 Å more in the larger cell). It leaves out the energy to form the defect, and any trapping at others.", "method": "Plane-wave PAW DFT in our DFT code, on the host's r²SCAN lattice, with the supercell fixed and all atoms free. Forms were relaxed from many starts and joined by climbing-image elastic bands, in r²SCAN at 420 eV, in 90 sites with one mean-value k-point. The search then went on from its low forms and hops in 240 sites with one mean-value k-point. In all it took 163 relaxations and 146 bands in r²SCAN. r²SCAN's barrier is from single points on the deciding structures, at 520 eV with 2×2×2 k-points. HSE06's adds to each of those the change from r²SCAN to HSE06 in the 90-site cell, where both relaxed the forms and the bands. HSE06 had no search of its own. The barrier has no spin polarisation. Single points at 420 eV, with the searches' k-points, then tested the lowest form and the highest saddle against r²SCAN's triplet and, if that lay under 2.5 eV above, against a start with opposite spins. Warnings about magnetism can come from those. There is no zero-point, thermal, spin–orbit or added dispersion term.", "known_errors": "Against measured barriers of interstitials, r²SCAN missed 13 in covalent semiconductors, mostly silicon, by 0.11 eV on average (at worst 0.75 too low); 5 of H, Li and He in TiO₂, SnO₂ and In₂O₃ by 0.42 eV on average (at worst 1.15 too low); and 10 loosely measured ones, most in nitrides, by 0.43 eV on average (at worst 1.15 too low). HSE06 did about as well. None was of a halogen or in HfO₂, ZrO₂ or Al₂O₃, and a measured barrier can include trapping or be along a harder direction. The search can miss a lower form or path. A second one, with other random starts and twice the effort, moved 3 of 97 barriers by over 0.1 eV. VASP, on the same structures, came within 0.02 eV of 18 r²SCAN barriers of closed-shell defects in hosts with a gap, on average, and 0.11 at worst.", "migration_barrier_eV": {"r2SCAN": 1.81, "HSE06": 1.79}, "r2SCAN_barrier_is_for_travel": "along [0 1 0]", "directions": {"about": "These are r²SCAN's as relaxed, and those by extent count from form A. Directions and planes are in the conventional cell, and stand for their equivalents, which together may span more dimensions than one path does. All but the lowest had a lighter search, and so are upper bounds.", "r2SCAN_barriers_by_extent_of_travel_eV": {"along [0 1 0]": 1.82, "within the (2 0 -1) plane": 2.32, "in all three dimensions": 2.46}}, "path": {"about": "Structures and energies here are r²SCAN's as relaxed, before the final single points, and energies count from form A. A letter stands for all of a form's copies by symmetry, and a hop may be taken either way. Up to five of the lowest forms are listed, with those on the path. Other atoms than those named may lie well off their sites.", "forms": {"A": {"r2SCAN_energy_eV": 0.0, "is": "C 0.5 Å from a site of O, with a displaced O atom 1.2 Å from it. Nearest to the guest are 1 O at 1.25 Å and 2 Ga at 1.94 to 1.98 Å."}, "B": {"r2SCAN_energy_eV": 0.17, "is": "C 0.4 Å from a site of O, with a displaced O atom 1.2 Å from it. Nearest to the guest are 1 O at 1.24 Å and 2 Ga at 1.96 to 1.98 Å."}, "C": {"r2SCAN_energy_eV": 0.35, "is": "C on a site of O, with a displaced O atom 1.2 Å from it. Nearest to the guest are 1 O at 1.24 Å and 2 Ga at 1.95 Å."}, "D": {"r2SCAN_energy_eV": 0.6, "is": "C 0.3 Å from a site of O, with a displaced O atom 1.2 Å from it. Nearest to the guest are 1 O at 1.23 Å and 2 Ga at 1.93 to 1.94 Å."}, "E": {"r2SCAN_energy_eV": 0.73, "is": "C 0.5 Å from a site of O, with a displaced O atom 1.2 Å from it. Nearest to the guest are 1 O at 1.23 Å and 2 Ga at 1.89 to 1.92 Å."}, "F": {"r2SCAN_energy_eV": 0.84, "is": "C 0.6 Å from a site of O, with a displaced O atom 1.3 Å from it. Nearest to the guest are 1 O at 1.27 Å and 2 Ga at 1.93 to 1.94 Å."}, "G": {"r2SCAN_energy_eV": 1.0, "is": "C 0.9 Å from a site of O. Nearest to the guest are 1 O at 1.29 Å and 1 Ga at 2.00 Å."}}, "hops": [{"hop": 1, "between": ["A", "B"], "largest_moves": "O by 1.0 Å", "r2SCAN_energies_along_it_eV": [0.0, 0.04, 0.12, 0.16, 0.17]}, {"hop": 2, "between": ["C", "B"], "largest_moves": "O by 1.3 Å and C by 0.6 Å", "r2SCAN_energies_along_it_eV": [0.35, 0.6, 1.1, 0.65, 0.17]}, {"hop": 3, "between": ["C", "G"], "largest_moves": "C by 1.0 Å", "r2SCAN_energies_along_it_eV": [0.35, 0.52, 1.39, 1.11, 1.0]}, {"hop": 4, "between": ["G", "F"], "largest_moves": "C by 1.6 Å", "r2SCAN_energies_along_it_eV": [1.0, 1.31, 1.82, 1.75, 1.22, 0.84], "is_the_highest": true}], "a_sequence_of_hops_that_repeats": [1, 2, 3, 4, 4, 3, 2, 1], "at_the_highest_saddle": "Nearest to the guest are 1 O at 1.44 Å, 1 O at 1.73 Å and 2 Ga at 1.87 to 1.99 Å."}, "r2SCAN_as_relaxed_by_sites_in_the_supercell_eV": {"90": 1.9, "240": 1.82, "90, for the larger cell's form and saddle": 1.9}, "structures": {"about": "The cells are the host's r²SCAN ones. The atoms are those within 4.5 Å of the guest, in Å from it, as r²SCAN relaxed them. The saddle needn't lie beside the lowest form.", "space_group": "C2/m (12)", "conventional_cell_ang": [[12.255, 0.0, 0.0], [0.0, 3.039, 0.0], [-1.386, 0.0, 5.64]], "supercell_ang": [[13.641, 0.0, -5.64], [-2.772, 9.117, 11.281], [-2.772, -9.117, 11.281]], "lowest_form": ["C 0.00 0.00 0.00", "O 0.41 1.16 0.23", "Ga -0.60 0.23 -1.83", "Ga -0.37 -1.26 1.48", "Ga -0.38 2.11 1.71", "O 2.38 -1.08 -0.90", "O -0.03 -2.78 0.29", "O -2.31 -1.15 1.12", "O -1.59 -1.30 -1.97", "O 1.57 -1.13 2.20", "O -0.50 0.48 2.88", "O -1.47 1.87 -1.80", "O 0.89 0.41 -2.90", "Ga -0.51 -2.70 -1.47", "O -2.23 1.91 1.14", "Ga 2.89 -1.12 0.88", "O 2.53 1.94 -0.93", "Ga -3.25 0.39 0.85", "O 1.60 2.02 2.28", "Ga 2.77 0.42 -2.09", "Ga 2.86 1.95 0.88", "O -0.05 3.56 0.39", "Ga -0.45 3.37 -1.40", "O -3.71 0.38 -0.93", "Ga 1.38 0.43 3.59", "O 0.86 -2.63 -2.76", "O -0.53 -2.64 2.88", "O 3.85 0.42 1.16", "Ga -3.46 -1.17 -2.09", "Ga 2.73 -2.62 -2.06", "Ga -3.30 -2.67 0.84", "Ga -3.38 1.91 -2.08", "O 0.86 3.42 -2.74", "Ga -0.38 -4.23 1.47"], "highest_saddle": ["C 0.00 0.00 0.00", "O 0.43 -1.28 0.51", "O -0.76 0.26 -1.53", "Ga 1.51 0.95 -0.58", "Ga -1.93 0.48 0.16", "O 1.01 2.39 0.59", "O -1.83 0.53 2.00", "Ga 1.22 -1.02 2.29", "O 1.40 -1.16 -2.12", "Ga 1.22 -2.59 -0.79", "O -0.71 -2.64 -1.39", "Ga -0.46 -1.08 -2.84", "O -2.97 -1.01 -0.27", "Ga -1.98 -2.54 -0.02", "O 1.41 2.09 -2.08", "O 3.27 0.60 -0.29", "O 2.24 0.51 2.43", "Ga 1.33 2.12 2.37", "Ga -0.47 1.99 -2.78", "O -1.63 -2.54 1.80", "O -2.92 1.99 -0.28", "Ga -1.99 -1.03 3.02", "O -0.05 -1.01 3.62", "O -0.63 3.57 -1.32", "O 3.10 -2.48 -0.29", "O -0.09 0.50 -3.96", "Ga 1.26 3.77 -0.62", "Ga -1.97 3.54 0.00", "O -2.40 -1.06 -3.15", "Ga -1.96 2.08 3.02", "O 0.86 -4.05 0.48", "O -0.02 2.05 3.64", "O 2.27 -2.49 2.52", "O -1.55 3.55 1.78", "Ga 4.15 -1.00 -0.02", "O -2.37 2.02 -3.06", "Ga 2.74 -1.04 -3.36"]}, "warnings_in_any_run_including_those_set_aside": {"cutoff_below_recommended": "The cutoff of 420 eV is below the recommended 500 eV.", "neb_end_point": "The last end point is at least 0.039 eV higher than another geometry on the same side of the energy maximum, so the barrier from this end point is underestimated.", "barrier_in_doubt": "The path is highest at an end point, so it has no barrier, to the accuracy of force_tolerance.", "lost_moment": "An atom or the cell lost its initial magnetic moment."}, "run_times": ["a first look at one charge, with several r²SCAN relaxations side by side, in our DFT code (91 atoms): 295 s on 16 vCPUs (AMD EPYC).", "a stretch of the search, which is many r²SCAN relaxations and elastic bands, in our DFT code, 7 runs (91 to 241 atoms): 1,062 to 6,401 s each on 16 vCPUs (AMD EPYC).", "r²SCAN single point, in our DFT code, 2 runs (91 atoms): 18 to 20 s each on 16 vCPUs (AMD EPYC).", "r²SCAN single point, at the higher cutoff and on the finer mesh, in our DFT code, 5 runs (241 atoms): 232 to 295 s each on 16 vCPUs (AMD EPYC).", "relaxations in r²SCAN and then in HSE06, in our DFT code, 2 runs (91 atoms): 107 to 187 s each on 16 vCPUs (AMD EPYC).", "elastic bands in r²SCAN and then in HSE06, with their ends' relaxations, in our DFT code, 3 runs (91 atoms): 460 to 1,076 s each on 16 vCPUs (AMD EPYC).", "HSE06 single point, in our DFT code (91 atoms): 60 s on 16 vCPUs (AMD EPYC).", "r²SCAN single points that test a closed shell against spin-polarised states, in our DFT code (241 atoms): 600 s on 16 vCPUs (AMD EPYC).", "r²SCAN and HSE06 single points that test a closed shell against spin-polarised states, in our DFT code, 2 runs (91 atoms): 234 to 331 s each on 16 vCPUs (AMD EPYC)."]}